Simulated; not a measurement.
{"formula": "Rh2O3", "space_group": "Pbcn", "property": "lattice thermal conductivity", "of": {"temperature_K": 300}, "method": {"name": "the phonons' Boltzmann equation with three-phonon, four-phonon and isotope scattering, and wave-like tunnelling between branches, on forces from r²SCAN", "program": "The DFT code, phono3py 4.13 and FourPhonon 1.3, with our own scripts for the force constants", "known_error": "In our test of r²SCAN near 300 K on 44 crystals that are bonded in three dimensions, it lay typically 13% above single crystals' measured values and 50% above polycrystals', and one in ten was off by a factor of 2."}, "notes": ["The conductivity is a mean over directions, for the perfect lattice as it is at 0 K, whether or not that survives to this temperature.", "The force constants were fitted to the forces in 70 randomly displaced supercells, with Born charges found by perturbation theory with r²SCAN.", "The strongest bonds set the cubic forces' share, which says little of a loosely held atom.", "The carriers' medians are weighted by the heat that each mode carries, and that of the free path needn't be the product of the other two. These medians follow whichever modes still carry the heat, so more scattering can raise them.", "Branches are counted from the lowest at each wavevector.", "The phonons' mesh has 315 wavevectors, and a listed mode's share of the heat is that of all its equivalent wavevectors together. The modes nearest Γ also stand for the longer waves that the mesh misses, so their shares, and those of the lowest frequencies, depend on the mesh.", "Tunnelling between branches is in the conductivity, and is left out of the shares of the heat and of the medians.", "The grains' walls are taken to scatter every phonon. The values by axis within one grain have the bulk crystal's tunnelling.", "An element's sites are numbered in the order in which the structure lists them.", "Wavevectors q are in the reciprocal axes of the conventional cell.", "The remaining notes are on the crystal's structure and ground state.", "The measured crystal that matches it was made under high pressure, and may be only metastable at normal pressure."], "caution": "The crystal's structure or ground state is in some doubt; see the notes after the results.", "values": {"conductivity_W_per_m_K": 49, "conductivity_by_axis_W_per_m_K": {"a": 44, "b": 52, "c": 50}, "isotopically_pure_conductivity_W_per_m_K": 49, "conductivity_in_100_nm_grains_W_per_m_K": 22, "conductivity_by_axis_within_one_100_nm_grain_W_per_m_K": {"a": 19, "b": 22, "c": 24}, "frequency_below_which_heat_is_carried_in_100_nm_grains_cm-1": {"50%": 138, "90%": 238}, "percent_of_heat_by_the_lowest_three_branches_in_100_nm_grains": 52, "lattice_thermal_diffusivity_mm2_per_s": 17, "isochoric_heat_capacity_MJ_per_m3_K": 2.92, "heat_carriers": {"median_free_path_nm": 130, "median_speed_km_per_s": 3.8, "median_lifetime_ps": 28, "percent_of_heat_capacity_that_carries_half_the_heat": 1.8}, "frequency_below_which_heat_is_carried_cm-1": {"50%": 107, "90%": 204}, "percent_of_heat_by_frequency_cm-1": {"0 to 50": 11, "50 to 75": 15, "75 to 100": 17, "100 to 125": 16, "125 to 150": 15, "150 to 175": 9, "175 to 200": 6, "200 to 225": 3, "225 to 250": 4, "over 250": 3}, "percent_of_heat_by_branch": {"1": 26, "2": 18, "3": 25, "4": 5, "5": 8, "6": 3, "7 to 60": 16}, "modes_that_carry_the_most_heat": [{"branch": 3, "at": "q = (1/5, 1/9, 0)", "equivalent_wavevectors": 4, "frequency_cm-1": 81, "speed_km_per_s": 6.7, "lifetime_ps": 71, "percent_of_heat": 2.7}, {"branch": 3, "at": "q = (0, 1/9, 0)", "equivalent_wavevectors": 2, "frequency_cm-1": 51, "speed_km_per_s": 7.1, "lifetime_ps": 140, "percent_of_heat": 2.7}, {"branch": 3, "at": "q = (1/5, 1/9, 1/7)", "equivalent_wavevectors": 8, "frequency_cm-1": 103, "speed_km_per_s": 6.7, "lifetime_ps": 34, "percent_of_heat": 2.3}, {"branch": 3, "at": "q = (1/5, 0, 1/7)", "equivalent_wavevectors": 4, "frequency_cm-1": 88, "speed_km_per_s": 6.6, "lifetime_ps": 51, "percent_of_heat": 1.9}, {"branch": 1, "at": "q = (0, 1/9, 0)", "equivalent_wavevectors": 2, "frequency_cm-1": 26, "speed_km_per_s": 3.6, "lifetime_ps": 370, "percent_of_heat": 1.9}, {"branch": 3, "at": "q = (1/5, 0, 0)", "equivalent_wavevectors": 2, "frequency_cm-1": 65, "speed_km_per_s": 6.9, "lifetime_ps": 69, "percent_of_heat": 1.8}, {"branch": 1, "at": "q = (1/5, 1/9, 1/7)", "equivalent_wavevectors": 8, "frequency_cm-1": 53, "speed_km_per_s": 3.7, "lifetime_ps": 83, "percent_of_heat": 1.8}, {"branch": 3, "at": "q = (0, 0, 1/7)", "equivalent_wavevectors": 2, "frequency_cm-1": 64, "speed_km_per_s": 7.0, "lifetime_ps": 62, "percent_of_heat": 1.6}], "heat_capacity_weighted_anharmonic_linewidth_percent_of_frequency": 0.39, "cubic_forces_at_classical_thermal_displacements_percent_of_harmonic": 11, "four_phonon_percent_of_heat_carrying_phonons_scattering": 2, "tunnelling_percent_of_conductivity": 1}, "structure": {"cell": {"a": 7.265, "b": 5.183, "c": 5.389}, "sites": [["Rh", "8d", 0.1063, 0.2497, 0.0308], ["O", "4c", 0, 0.5511, 0.25], ["O", "8d", 0.1512, 0.1062, 0.3872]], "relaxed_in": "r²SCAN", "starting_structure": "a measured one from the Crystallography Open Database"}, "ground_state": {"method": "r²SCAN", "program": "dft", "energy_above_hull_meV_per_atom": 0, "magnetic_order": "none"}, "notes_on_the_results": {"notes": ["The conductivity would be 2% higher without four-phonon scattering, and 1% lower in the relaxation-time approximation.", "Our own correction for the longest sound waves, which phono3py's mesh samples poorly, gives 11% of the conductivity.", "By the fitted force constants, the lowest optical mode at Γ is 134 cm⁻¹, moving the atoms mostly along c, with 85% of its kinetic energy on Rh and 15% on O; and the lowest mode of the waves that double the cell, at q = (1/2, 0, 0), is 84 cm⁻¹, moving the atoms mostly along c, with 82% of its kinetic energy on Rh and 18% on O (12% on O2).", "A separate calculation of its harmonic spectrum, by frozen waves, found no imaginary mode at its own wavevectors.", "The remaining notes are on the crystal's structure and ground state.", "In our tests on compounds of Rh, Ir, Pd, Pt or Au with oxygen or a halogen, so narrow a gap in r²SCAN was typically 45 to 65% narrower than HSE06's, which may itself be too wide."]}, "run_times": {"this_property": ["Drawing of randomly displaced supercells: 3 s on 4 vCPUs (Intel Xeon).", "r²SCAN single point, 74 runs: from 10 s (60 atoms, 12 k-points) to 67 s (100 atoms, 12 k-points) on 16 vCPUs (AMD EPYC), summing to 33 min.", "r²SCAN DFPT permittivity and Born charges with their ground state (20 atoms, 120 k-points, further k-points of its own for the field's response): 22 s on 16 vCPUs (AMD EPYC).", "phono3py and FourPhonon, phonon Boltzmann transport with three-phonon scattering and randomly sampled four-phonon processes, after a fit of force constants to given forces (20 atoms, 315 three-phonon q-points): 5.1 min on 16 vCPUs (AMD EPYC).", "Together these used 10 vCPU-hours."]}}